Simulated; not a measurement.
{"material": "amorphous Mg₁O₀.₇₃N₀.₁₈ on Si", "family": "amorphous insulators on silicon, germanium and other cubic channels", "design": {"channel": "Si", "host": "Mg", "guest": null, "share": 0.2, "nitrogen": 0.2}, "what": "one periodic stack of amorphous Mg₁O₀.₇₃N₀.₁₈ and Si(001), with two interfaces", "formula": "Mg80N18O69Si88", "method": "A stack is periodic, with two abrupt interfaces on Si(001), and has no native oxide, interlayer, hydrogen or fixed charge. The insulator has just enough extra anions to take the electrons of the faces' cut bonds. The insulator was melted and quenched between the faces by the learned potential PET-MAD, with every mass set to 25 u, under restraints that keep the channel whole, its back bonds free of anions, the anions apart and the film unpolarised. Then r²SCAN relaxed it for up to about eight steps at one k-point, with the channel's inner planes held, and lined up the two sides by the potentials at their atoms. The insulator's edges are medians over 6 cells of the glass alone, which PET-MAD quenched and r²SCAN relaxed. They are from PBE0 with 1/ε∞ of exact exchange, in one snapshot of PET-MAD's zero-point and 300 K vibrations. The channel's edges are HSE06's at r²SCAN's lattice, with the valence edge raised as spin–orbit coupling raises r²SCAN's. The code is our DFT code, but for the channel's lattice and spin–orbit shift and the glass's ε∞, which are VASP's.", "check_against_measurements": {"summary": "This method failed its check, against internal photoemission from one group on 12 channels and photoemission from seven groups on silicon. Between channels, a change in the insulator's conduction edge over the channel's valence edge was 0.68 eV off (root mean square), where 0.5 was allowed and predicting no change gives 0.70. A change of insulator was 0.69 eV off for electrons, against 0.64, and 0.87 for holes, against 0.92. Without silica, both were about twice as far off as predicting no change. Against internal photoemission, the conduction edges of insulators other than silica lay 0.5 eV too low on silicon, on average, and 0.5 eV too high on germanium. Barriers for holes were 0.7 eV too high on average, and Al₂O₃'s and HfO₂'s on silicon 0.9 to 2.3 eV too high. Nine of the alloy channels weren't compared, SiGe among them. The channel's gap, which the barrier for electrons subtracts, is unchecked, as are the density, the permittivity and the bonds.", "properties": {}}, "caveats": ["The potential feels no long-range field, and it sets where the ions near the interface end up, and so the interface's dipole. Melting eight pairs again in r²SCAN moved their mean barriers by up to 0.7 eV, and the standard errors leave that out.", "A stack has a gap if r²SCAN gives it over 0.3 eV at its one k-point. The others are averaged in, and the mean is unsound if they are the majority.", "By our own rule, a cell is partly crystallised if its cations' strongest Bragg peak is over half a perfect crystal's. Glassy ones have 0.15 to 0.4 of it, and some lie between.", "The hybrid's gaps of these glasses can miss those of real films by about 2 eV either way. Silica's is 9.9 eV against a measured 8.9 (Afanas'ev and Stesmans, 2000)."], "against_photoemission": "This very pair wasn't compared. In the check's MgO on Si, the insulator's conduction edge over the channel's valence edge is 0.80 eV below one group's measured value, and the barrier for holes is 0.31 eV above what follows from that group's gap of the insulator. Nitrogen moves the valence edge, and this design may miss by another amount.", "this_stack": {"electron_barrier_ev": 0.275, "hole_barrier_ev": 2.425, "r2scan_gap_at_one_k_point_ev": 0.79}, "mean_of_all_stacks": {"electron_barrier_ev": 0.658, "hole_barrier_ev": 2.044, "percent_with_a_gap": 90.0}, "partly_crystallised": false, "strongest_bragg_peak_of_the_cations": 0.268, "mean_atom_of_the_channel_faces": {"bonds_to_insulator_anions": 2.0, "bonds_to_insulator_cations": 0.188, "bonds_along_the_face": 0.0, "share_with_under_four_bonds": 0.0}, "largest_force_left_ev_angstrom": 0.17, "quench_ps": 13.8, "structure_from_learned_potential": {"lattice_angstrom": [[10.88, 0.0, 0.0], [0.0, 10.88, 0.0], [0.0, 0.0, 32.58]], "sites_fractional": [["Si", 0.9933, 0.0266, 0.4228], ["Si", 0.1995, 0.2228, 0.4219], ["Si", 0.0189, 0.5207, 0.4184], ["Si", 0.2302, 0.7229, 0.4257], ["Si", 0.5174, 0.0136, 0.4213], ["Si", 0.7157, 0.2209, 0.4181], ["Si", 0.5175, 0.5159, 0.4081], ["Si", 0.7354, 0.7153, 0.4143], ["Si", 0.1153, 0.3696, 0.3756], ["Si", 0.3652, 0.121, 0.3813], ["Si", 0.1193, 0.8756, 0.3843], ["Si", 0.3682, 0.6332, 0.3744], ["Si", 0.6191, 0.3617, 0.3728], ["Si", 0.8651, 0.1245, 0.3752], ["Si", 0.6226, 0.8715, 0.3786], ["Si", 0.8812, 0.6214, 0.3727], ["Si", 0.9932, 0.2473, 0.3335], ["Si", 0.2463, 0.9941, 0.3378], ["Si", 0.0042, 0.756, 0.3353], ["Si", 0.2472, 0.4966, 0.3346], ["Si", 0.4871, 0.2414, 0.3342], ["Si", 0.7464, 0.9943, 0.3346], ["Si", 0.499, 0.7525, 0.3338], ["Si", 0.7499, 0.4933, 0.3336], ["Si", 0.125, 0.125, 0.2922], ["Si", 0.375, 0.375, 0.2922], ["Si", 0.125, 0.625, 0.2922], ["Si", 0.375, 0.875, 0.2922], ["Si", 0.625, 0.125, 0.2922], ["Si", 0.875, 0.375, 0.2922], ["Si", 0.625, 0.625, 0.2922], ["Si", 0.875, 0.875, 0.2922], ["Si", 0.0, 0.0, 0.2504], ["Si", 0.25, 0.25, 0.2504], ["Si", 0.0, 0.5, 0.2504], ["Si", 0.25, 0.75, 0.2504], ["Si", 0.5, 0.0, 0.2504], ["Si", 0.75, 0.25, 0.2504], ["Si", 0.5, 0.5, 0.2504], ["Si", 0.75, 0.75, 0.2504], ["Si", 0.125, 0.375, 0.2087], ["Si", 0.375, 0.125, 0.2087], ["Si", 0.125, 0.875, 0.2087], ["Si", 0.375, 0.625, 0.2087], ["Si", 0.625, 0.375, 0.2087], ["Si", 0.875, 0.125, 0.2087], ["Si", 0.625, 0.875, 0.2087], ["Si", 0.875, 0.625, 0.2087], ["Si", 0.0, 0.25, 0.167], ["Si", 0.25, 0.0, 0.167], ["Si", 0.0, 0.75, 0.167], ["Si", 0.25, 0.5, 0.167], ["Si", 0.5, 0.25, 0.167], ["Si", 0.75, 0.0, 0.167], ["Si", 0.5, 0.75, 0.167], ["Si", 0.75, 0.5, 0.167], ["Si", 0.125, 0.125, 0.1252], ["Si", 0.375, 0.375, 0.1252], ["Si", 0.125, 0.625, 0.1252], ["Si", 0.375, 0.875, 0.1252], ["Si", 0.625, 0.125, 0.1252], ["Si", 0.875, 0.375, 0.1252], ["Si", 0.625, 0.625, 0.1252], ["Si", 0.875, 0.875, 0.1252], ["Si", 0.9969, 0.0008, 0.0824], ["Si", 0.25, 0.2573, 0.0829], ["Si", 0.0015, 0.4932, 0.0821], ["Si", 0.2522, 0.7517, 0.0839], ["Si", 0.5013, 0.0009, 0.0809], ["Si", 0.7477, 0.256, 0.0841], ["Si", 0.5015, 0.4975, 0.0822], ["Si", 0.7511, 0.7508, 0.0814], ["Si", 0.1286, 0.3762, 0.0366], ["Si", 0.3843, 0.1451, 0.0413], ["Si", 0.1314, 0.8784, 0.0411], ["Si", 0.3844, 0.6355, 0.0425], ["Si", 0.6308, 0.3766, 0.0389], ["Si", 0.8667, 0.1315, 0.0425], ["Si", 0.6315, 0.8787, 0.0372], ["Si", 0.8751, 0.6154, 0.0407], ["Si", 0.0111, 0.2242, 0.999], ["Si", 0.236, 0.042, 0.0035], ["Si", 0.0242, 0.7215, 0.0036], ["Si", 0.2447, 0.5325, 1.0], ["Si", 0.5348, 0.2368, 0.9915], ["Si", 0.741, 0.0277, 0.9937], ["Si", 0.5158, 0.7447, 0.9936], ["Si", 0.7245, 0.5265, 0.9942], ["Mg", 0.8561, 0.0954, 0.6606], ["O", 0.2774, 0.8254, 0.6964], ["O", 0.771, 0.8915, 0.5292], ["O", 0.0393, 0.3375, 0.8096], ["Mg", 0.3114, 0.649, 0.7971], ["N", 0.079, 0.1427, 0.4456], ["O", 0.1466, 0.9012, 0.9169], ["O", 0.4879, 0.6941, 0.5413], ["Mg", 0.3947, 0.7419, 0.594], ["Mg", 0.1018, 0.105, 0.5127], ["O", 0.9796, 0.8048, 0.6078], ["O", 0.3955, 0.3153, 0.6728], ["Mg", 0.2568, 0.7606, 0.9402], ["Mg", 0.3508, 0.3568, 0.8319], ["Mg", 0.7462, 0.0304, 0.4894], ["Mg", 0.4823, 0.2873, 0.5752], ["Mg", 0.789, 0.3375, 0.637], ["O", 0.241, 0.0612, 0.6319], ["N", 0.6125, 0.375, 0.6137], ["Mg", 0.8942, 0.8199, 0.4919], ["O", 0.7439, 0.7531, 0.8931], ["Mg", 0.4156, 0.994, 0.651], ["O", 0.7369, 0.6699, 0.5869], ["Mg", 0.9452, 0.7988, 0.6671], ["N", 0.7485, 0.0253, 0.6173], ["O", 0.5229, 0.8318, 0.7392], ["Mg", 0.2686, 0.4972, 0.5724], ["Mg", 0.9577, 0.2948, 0.473], ["N", 0.5397, 0.31, 0.8489], ["Mg", 0.4408, 0.4738, 0.7489], ["N", 0.0032, 0.7307, 0.8308], ["O", 0.7622, 0.8, 0.6784], ["Mg", 0.4781, 0.5479, 0.5057], ["Mg", 0.1, 0.5804, 0.8537], ["O", 0.2725, 0.3235, 0.8847], ["N", 0.6208, 0.635, 0.9775], ["Mg", 0.4169, 0.1945, 0.7205], ["O", 0.0973, 0.0981, 0.9885], ["O", 0.0127, 0.7392, 0.5247], ["O", 0.7308, 0.8183, 0.7838], ["O", 0.5822, 0.3267, 0.7406], ["Mg", 0.7691, 0.5227, 0.4688], ["N", 0.3369, 0.2944, 0.772], ["N", 0.8437, 0.3542, 0.6999], ["Mg", 0.1483, 0.8083, 0.8661], ["Mg", 0.0487, 0.3519, 0.5807], ["N", 0.1388, 0.5989, 0.4399], ["Mg", 0.4272, 0.236, 0.8971], ["Mg", 0.6875, 0.4654, 0.72], ["O", 0.5677, 0.0748, 0.7956], ["Mg", 0.7314, 0.8781, 0.848], ["O", 0.9874, 0.466, 0.8803], ["O", 0.5328, 0.0802, 0.6878], ["Mg", 0.6524, 0.2925, 0.5026], ["O", 0.7766, 0.3012, 0.4568], ["Mg", 0.2436, 0.3974, 0.7014], ["Mg", 0.8748, 0.1225, 0.9063], ["Mg", 0.3518, 0.9061, 0.7487], ["O", 0.6065, 0.0997, 0.9802], ["Mg", 0.0171, 0.3029, 0.6735], ["Mg", 0.9524, 0.1136, 0.8251], ["Mg", 0.1889, 0.1655, 0.7617], ["Mg", 0.7279, 0.218, 0.7384], ["Mg", 0.6469, 0.9652, 0.757], ["Mg", 0.4743, 0.4784, 0.6494], ["O", 0.9064, 0.9744, 0.4608], ["O", 0.4985, 0.5487, 0.893], ["Mg", 0.5124, 0.2443, 0.7919], ["O", 0.006, 0.2558, 0.5293], ["O", 0.0095, 0.8091, 0.7388], ["Mg", 0.1004, 0.3127, 0.8685], ["O", 0.2156, 0.6632, 0.892], ["Mg", 0.8969, 0.3893, 0.9239], ["O", 0.0435, 0.0501, 0.7771], ["N", 0.2623, 0.5541, 0.7374], ["O", 0.2801, 0.852, 0.5648], ["Mg", 0.5568, 0.7232, 0.8994], ["Mg", 0.6324, 0.7964, 0.5476], ["O", 0.007, 0.9955, 0.6742], ["Mg", 0.5784, 0.4991, 0.8389], ["O", 0.0149, 0.0135, 0.5607], ["N", 0.6274, 0.1111, 0.4433], ["Mg", 0.6605, 0.9514, 0.6668], ["Mg", 0.1843, 0.977, 0.6858], ["O", 0.2884, 0.0635, 0.7246], ["O", 0.246, 0.5061, 0.8286], ["O", 0.962, 0.2581, 0.9541], ["O", 0.6397, 0.5965, 0.424], ["N", 0.2833, 0.8476, 0.8052], ["O", 0.2781, 0.108, 0.5226], ["O", 0.1035, 0.2992, 0.7273], ["O", 0.4465, 0.9541, 0.4602], ["Mg", 0.6563, 0.7013, 0.6422], ["O", 0.0513, 0.1385, 0.8775], ["Mg", 0.856, 0.9124, 0.5827], ["Mg", 0.9509, 0.3017, 0.7588], ["Mg", 0.3387, 0.0243, 0.5716], ["Mg", 0.2783, 0.2504, 0.6306], ["Mg", 0.55, 0.2204, 0.6498], ["Mg", 0.2096, 0.0674, 0.9042], ["O", 0.9542, 0.7691, 0.9629], ["O", 0.7293, 0.1561, 0.533], ["O", 0.9457, 0.4714, 0.46], ["O", 0.3023, 0.045, 0.9595], ["O", 0.5079, 0.9583, 0.5412], ["N", 0.9462, 0.2297, 0.6207], ["Mg", 0.8874, 0.7162, 0.7801], ["Mg", 0.4338, 0.7278, 0.6916], ["O", 0.2947, 0.5012, 0.5143], ["O", 0.3037, 0.3234, 0.5775], ["O", 0.2955, 0.7504, 0.4689], ["N", 0.5688, 0.5897, 0.6901], ["Mg", 0.937, 0.6563, 0.5758], ["O", 0.5494, 0.8365, 0.8498], ["Mg", 0.4276, 0.9614, 0.8368], ["N", 0.4482, 0.8008, 0.9498], ["O", 0.7603, 0.4596, 0.9507], ["Mg", 0.4519, 0.0903, 0.4993], ["O", 0.4688, 0.1261, 0.6048], ["Mg", 0.4952, 0.4995, 0.9519], ["Mg", 0.1812, 0.4213, 0.7786], ["O", 0.7753, 0.05, 0.718], ["O", 0.3904, 0.0599, 0.8855], ["Mg", 0.1019, 0.8448, 0.5635], ["O", 0.4562, 0.4773, 0.4512], ["Mg", 0.28, 0.4799, 0.4549], ["Mg", 0.6676, 0.5101, 0.5722], ["Mg", 0.0116, 0.9402, 0.955], ["Mg", 0.1189, 0.5995, 0.5107], ["O", 0.8053, 0.5946, 0.7427], ["Mg", 0.858, 0.6384, 0.8675], ["Mg", 0.6483, 0.3588, 0.904], ["Mg", 0.8823, 0.1617, 0.5645], ["O", 0.657, 0.4763, 0.5142], ["N", 0.5153, 0.3098, 0.947], ["Mg", 0.3908, 0.8373, 0.5094], ["N", 0.0799, 0.5336, 0.5744], ["O", 0.337, 0.5859, 0.6206], ["Mg", 0.1568, 0.6981, 0.7171], ["O", 0.4844, 0.2603, 0.5171], ["O", 0.0357, 0.6354, 0.6757], ["Mg", 0.6823, 0.7197, 0.7261], ["O", 0.5027, 0.8287, 0.6395], ["N", 0.8269, 0.9914, 0.9523], ["Mg", 0.6953, 0.1745, 0.8386], ["O", 0.8, 0.278, 0.8845], ["O", 0.25, 0.3069, 0.4596], ["O", 0.7932, 0.7112, 0.4606], ["Mg", 0.0973, 0.8675, 0.7897], ["O", 0.3162, 0.5055, 0.9575], ["Mg", 0.7867, 0.8045, 0.9468], ["Mg", 0.3039, 0.2937, 0.5169], ["Mg", 0.3104, 0.5124, 0.8955], ["Mg", 0.6238, 0.0597, 0.5736], ["Mg", 0.0624, 0.0657, 0.6171], ["Mg", 0.5555, 0.754, 0.7971], ["Mg", 0.939, 0.9779, 0.7333], ["Mg", 0.4529, 0.9825, 0.9377], ["O", 0.8085, 0.0386, 0.8532], ["Mg", 0.9197, 0.5341, 0.7039], ["O", 0.1575, 0.3828, 0.6483], ["O", 0.815, 0.2389, 0.7927], ["O", 0.4903, 0.588, 0.7942], ["O", 0.1483, 0.6474, 0.9854], ["Mg", 0.8643, 0.3833, 0.8366], ["O", 0.7538, 0.5212, 0.8403], ["Mg", 0.1411, 0.5619, 0.6341]]}, "structure_after_r2scan": {"lattice_angstrom": [[10.88, 0.0, 0.0], [0.0, 10.88, 0.0], [0.0, 0.0, 32.58]], "sites_fractional": [["Si", 0.9974, 0.025, 0.4225], ["Si", 0.2053, 0.2201, 0.4223], ["Si", 0.0227, 0.5176, 0.4182], ["Si", 0.2314, 0.7235, 0.4262], ["Si", 0.5206, 0.0097, 0.4207], ["Si", 0.718, 0.2184, 0.4177], ["Si", 0.5212, 0.5141, 0.4078], ["Si", 0.7394, 0.7133, 0.4145], ["Si", 0.1192, 0.367, 0.3762], ["Si", 0.3678, 0.1188, 0.3815], ["Si", 0.1208, 0.8746, 0.3846], ["Si", 0.3722, 0.6351, 0.3756], ["Si", 0.6209, 0.3599, 0.3726], ["Si", 0.868, 0.123, 0.3755], ["Si", 0.6266, 0.8697, 0.3786], ["Si", 0.885, 0.6203, 0.3729], ["Si", 0.9945, 0.2473, 0.3335], ["Si", 0.2471, 0.9944, 0.3374], ["Si", 0.005, 0.756, 0.3349], ["Si", 0.249, 0.498, 0.3351], ["Si", 0.4874, 0.241, 0.334], ["Si", 0.7478, 0.9948, 0.3343], ["Si", 0.5009, 0.7527, 0.3337], ["Si", 0.7507, 0.4937, 0.3337], ["Si", 0.125, 0.125, 0.2922], ["Si", 0.375, 0.375, 0.2922], ["Si", 0.125, 0.625, 0.2922], ["Si", 0.375, 0.875, 0.2922], ["Si", 0.625, 0.125, 0.2922], ["Si", 0.875, 0.375, 0.2922], ["Si", 0.625, 0.625, 0.2922], ["Si", 0.875, 0.875, 0.2922], ["Si", 0.0, 0.0, 0.2504], ["Si", 0.25, 0.25, 0.2504], ["Si", 0.0, 0.5, 0.2504], ["Si", 0.25, 0.75, 0.2504], ["Si", 0.5, 0.0, 0.2504], ["Si", 0.75, 0.25, 0.2504], ["Si", 0.5, 0.5, 0.2504], ["Si", 0.75, 0.75, 0.2504], ["Si", 0.125, 0.375, 0.2087], ["Si", 0.375, 0.125, 0.2087], ["Si", 0.125, 0.875, 0.2087], ["Si", 0.375, 0.625, 0.2087], ["Si", 0.625, 0.375, 0.2087], ["Si", 0.875, 0.125, 0.2087], ["Si", 0.625, 0.875, 0.2087], ["Si", 0.875, 0.625, 0.2087], ["Si", 0.0, 0.25, 0.167], ["Si", 0.25, 0.0, 0.167], ["Si", 0.0, 0.75, 0.167], ["Si", 0.25, 0.5, 0.167], ["Si", 0.5, 0.25, 0.167], ["Si", 0.75, 0.0, 0.167], ["Si", 0.5, 0.75, 0.167], ["Si", 0.75, 0.5, 0.167], ["Si", 0.125, 0.125, 0.1252], ["Si", 0.375, 0.375, 0.1252], ["Si", 0.125, 0.625, 0.1252], ["Si", 0.375, 0.875, 0.1252], ["Si", 0.625, 0.125, 0.1252], ["Si", 0.875, 0.375, 0.1252], ["Si", 0.625, 0.625, 0.1252], ["Si", 0.875, 0.875, 0.1252], ["Si", 0.9965, 0.0008, 0.0827], ["Si", 0.2501, 0.2572, 0.0832], ["Si", 0.0007, 0.4947, 0.0821], ["Si", 0.2513, 0.7512, 0.0838], ["Si", 0.5016, 0.001, 0.0816], ["Si", 0.7465, 0.2573, 0.0846], ["Si", 0.5008, 0.4983, 0.0824], ["Si", 0.7513, 0.7504, 0.0815], ["Si", 0.1289, 0.378, 0.037], ["Si", 0.386, 0.1452, 0.0422], ["Si", 0.1291, 0.8771, 0.0408], ["Si", 0.3841, 0.636, 0.0423], ["Si", 0.6301, 0.3776, 0.0388], ["Si", 0.8651, 0.1321, 0.0437], ["Si", 0.6304, 0.8781, 0.0378], ["Si", 0.874, 0.6161, 0.0398], ["Si", 0.0098, 0.2264, 0.001], ["Si", 0.2367, 0.0417, 0.0053], ["Si", 0.0225, 0.7206, 0.0017], ["Si", 0.245, 0.5325, 0.0002], ["Si", 0.5336, 0.2365, 0.9924], ["Si", 0.7389, 0.0283, 0.9956], ["Si", 0.5154, 0.7448, 0.9939], ["Si", 0.7233, 0.5268, 0.9939], ["Mg", 0.8717, 0.0911, 0.6624], ["O", 0.2957, 0.8275, 0.6933], ["O", 0.7806, 0.8893, 0.5294], ["O", 0.0468, 0.3906, 0.8087], ["Mg", 0.3314, 0.6472, 0.7949], ["N", 0.0839, 0.1404, 0.4452], ["O", 0.1375, 0.9097, 0.9227], ["O", 0.4972, 0.6922, 0.5389], ["Mg", 0.4098, 0.7393, 0.5928], ["Mg", 0.1091, 0.1055, 0.5122], ["O", 0.9889, 0.8043, 0.6068], ["O", 0.4191, 0.3077, 0.6733], ["Mg", 0.2632, 0.7683, 0.9401], ["Mg", 0.3592, 0.3586, 0.8326], ["Mg", 0.7539, 0.0275, 0.4885], ["Mg", 0.4975, 0.2831, 0.5754], ["Mg", 0.8093, 0.3418, 0.6393], ["O", 0.2551, 0.0631, 0.6314], ["N", 0.6318, 0.3699, 0.6139], ["Mg", 0.9039, 0.8164, 0.4914], ["O", 0.7463, 0.7531, 0.8949], ["Mg", 0.4295, 0.9924, 0.6513], ["O", 0.7473, 0.6629, 0.5864], ["Mg", 0.9591, 0.8022, 0.6654], ["N", 0.7655, 0.03, 0.6162], ["O", 0.5395, 0.8345, 0.7364], ["Mg", 0.2794, 0.496, 0.5725], ["Mg", 0.9628, 0.2921, 0.472], ["N", 0.545, 0.3099, 0.8501], ["Mg", 0.4708, 0.4916, 0.7442], ["N", 0.9917, 0.732, 0.8361], ["O", 0.7755, 0.7976, 0.6774], ["Mg", 0.488, 0.5411, 0.5055], ["Mg", 0.1013, 0.5775, 0.8489], ["O", 0.2759, 0.3266, 0.8842], ["N", 0.6188, 0.6344, 0.9775], ["Mg", 0.4423, 0.189, 0.7213], ["O", 0.099, 0.1024, 0.9913], ["O", 0.0271, 0.7416, 0.5245], ["O", 0.7381, 0.8247, 0.7849], ["O", 0.6026, 0.3389, 0.7419], ["Mg", 0.7734, 0.5169, 0.4675], ["N", 0.3485, 0.2946, 0.772], ["N", 0.8687, 0.3702, 0.7001], ["Mg", 0.0669, 0.7844, 0.8899], ["Mg", 0.0549, 0.3526, 0.5792], ["N", 0.1446, 0.5953, 0.4389], ["Mg", 0.4281, 0.2332, 0.8966], ["Mg", 0.7121, 0.4664, 0.7205], ["O", 0.6187, 0.1109, 0.7833], ["Mg", 0.7365, 0.877, 0.8491], ["O", 0.9916, 0.4685, 0.8831], ["O", 0.5549, 0.0724, 0.6871], ["Mg", 0.6599, 0.2879, 0.5017], ["O", 0.7806, 0.2983, 0.4562], ["Mg", 0.2675, 0.3849, 0.7053], ["Mg", 0.8785, 0.1237, 0.9079], ["Mg", 0.369, 0.9055, 0.7455], ["O", 0.6042, 0.0982, 0.9808], ["Mg", 0.0355, 0.3063, 0.6753], ["Mg", 0.9584, 0.105, 0.826], ["Mg", 0.2076, 0.1605, 0.762], ["Mg", 0.7368, 0.2079, 0.7473], ["Mg", 0.6674, 0.9685, 0.7523], ["Mg", 0.4923, 0.4718, 0.6493], ["O", 0.9127, 0.9721, 0.461], ["O", 0.4956, 0.5535, 0.8931], ["Mg", 0.5262, 0.2597, 0.7914], ["O", 0.0103, 0.2552, 0.5291], ["O", 0.0297, 0.8067, 0.745], ["Mg", 0.1048, 0.3199, 0.8687], ["O", 0.1998, 0.6666, 0.8953], ["Mg", 0.8992, 0.3879, 0.9253], ["O", 0.0674, 0.0448, 0.7819], ["N", 0.2821, 0.5555, 0.7364], ["O", 0.2916, 0.8496, 0.5657], ["Mg", 0.561, 0.7236, 0.901], ["Mg", 0.6459, 0.787, 0.5455], ["O", 0.0247, 0.989, 0.6744], ["Mg", 0.5805, 0.5033, 0.8398], ["O", 0.0263, 0.015, 0.5613], ["N", 0.6291, 0.1086, 0.4432], ["Mg", 0.6712, 0.9417, 0.661], ["Mg", 0.2016, 0.9785, 0.6841], ["O", 0.3075, 0.0639, 0.7229], ["O", 0.2638, 0.5153, 0.8296], ["O", 0.9604, 0.2538, 0.9553], ["O", 0.6432, 0.5947, 0.4243], ["N", 0.3068, 0.8361, 0.799], ["O", 0.2858, 0.1055, 0.523], ["O", 0.1176, 0.2899, 0.7297], ["O", 0.4501, 0.9475, 0.4596], ["Mg", 0.672, 0.6923, 0.6421], ["O", 0.0549, 0.1467, 0.8767], ["Mg", 0.8693, 0.9131, 0.5816], ["Mg", 0.9657, 0.3199, 0.7596], ["Mg", 0.3524, 0.0224, 0.5712], ["Mg", 0.2953, 0.251, 0.6316], ["Mg", 0.5722, 0.2124, 0.6489], ["Mg", 0.2057, 0.0691, 0.9063], ["O", 0.9591, 0.7657, 0.9583], ["O", 0.7386, 0.1534, 0.5323], ["O", 0.9481, 0.4684, 0.4593], ["O", 0.3023, 0.0478, 0.961], ["O", 0.517, 0.9562, 0.5401], ["N", 0.9628, 0.2306, 0.6221], ["Mg", 0.8946, 0.7242, 0.782], ["Mg", 0.4485, 0.7261, 0.6888], ["O", 0.3043, 0.5022, 0.5139], ["O", 0.3207, 0.3235, 0.5783], ["O", 0.2784, 0.7535, 0.4731], ["N", 0.5828, 0.5868, 0.6908], ["Mg", 0.9562, 0.6541, 0.575], ["O", 0.5529, 0.8384, 0.8509], ["Mg", 0.3983, 0.9236, 0.8455], ["N", 0.4506, 0.8047, 0.9499], ["O", 0.7604, 0.4609, 0.9502], ["Mg", 0.4598, 0.0879, 0.498], ["O", 0.4847, 0.1212, 0.6047], ["Mg", 0.4937, 0.4959, 0.9517], ["Mg", 0.2001, 0.4296, 0.7783], ["O", 0.8077, 0.0558, 0.72], ["O", 0.3851, 0.0539, 0.8867], ["Mg", 0.1134, 0.8483, 0.564], ["O", 0.4617, 0.4738, 0.4512], ["Mg", 0.285, 0.4721, 0.4538], ["Mg", 0.6831, 0.5022, 0.5718], ["Mg", 0.0089, 0.9485, 0.9632], ["Mg", 0.1542, 0.6269, 0.5059], ["O", 0.8203, 0.6024, 0.7437], ["Mg", 0.8531, 0.6307, 0.8699], ["Mg", 0.6515, 0.3564, 0.9042], ["Mg", 0.8879, 0.1601, 0.5662], ["O", 0.6649, 0.4714, 0.5141], ["N", 0.5165, 0.306, 0.9469], ["Mg", 0.3983, 0.836, 0.5087], ["N", 0.0951, 0.5322, 0.5783], ["O", 0.3588, 0.5833, 0.6204], ["Mg", 0.175, 0.7045, 0.7184], ["O", 0.4936, 0.2566, 0.5173], ["O", 0.055, 0.6453, 0.6765], ["Mg", 0.6931, 0.7202, 0.7261], ["O", 0.5213, 0.8265, 0.6376], ["N", 0.826, 0.9913, 0.9544], ["Mg", 0.7078, 0.1784, 0.8382], ["O", 0.8042, 0.2779, 0.8854], ["O", 0.2564, 0.3006, 0.461], ["O", 0.7951, 0.7103, 0.4614], ["Mg", 0.1176, 0.8586, 0.798], ["O", 0.3155, 0.506, 0.9574], ["Mg", 0.7848, 0.8054, 0.9489], ["Mg", 0.3145, 0.2905, 0.5177], ["Mg", 0.3075, 0.5213, 0.8951], ["Mg", 0.6365, 0.0537, 0.5721], ["Mg", 0.0765, 0.0707, 0.6168], ["Mg", 0.5599, 0.7666, 0.7961], ["Mg", 0.9677, 0.9776, 0.7358], ["Mg", 0.4574, 0.9893, 0.9412], ["O", 0.8131, 0.0373, 0.855], ["Mg", 0.9392, 0.5475, 0.7054], ["O", 0.181, 0.3809, 0.6527], ["O", 0.8457, 0.2417, 0.7964], ["O", 0.5092, 0.5948, 0.7928], ["O", 0.1472, 0.6453, 0.986], ["Mg", 0.8731, 0.3868, 0.8377], ["O", 0.7542, 0.5152, 0.8425], ["Mg", 0.1615, 0.5574, 0.6375]]}, "definitions": "The barrier for holes is the channel's valence edge less the insulator's, and that for electrons is the insulator's conduction edge less the channel's. By our own rule, the glass's valence edge passes over one filled level for every 20 anions, which in oxides usually puts it 0.2 to 0.7 eV under the highest, and with nitrogen can put it further. Its conduction edge passes over up to as many empty levels that are spread over fewer than ten atoms.", "run_times": ["r²SCAN and HSE06 on the channel's crystal in our DFT code (8 atoms): 26 s on 16 vCPUs (Intel Xeon).", "melt, quench and vibrations of the glass with PET-MAD, 6 runs (136 atoms): 2,658 to 3,147 s each on 4 vCPUs (AMD EPYC).", "r²SCAN relaxation of the glass in our DFT code, 6 runs (136 atoms): 67 to 724 s each on 16 vCPUs (AMD EPYC, Intel Xeon).", "levels of the glass in our DFT code, once with HSE06 and twice with dielectric-dependent PBE0, 6 runs (136 atoms): 313 to 885 s each on 16 vCPUs (AMD EPYC, Intel Xeon).", "melt and quench of the insulator on the channel with PET-MAD, 10 runs (255 atoms): 695 to 2,372 s each on 16 vCPUs (AMD EPYC, Intel Xeon).", "r²SCAN relaxation of the stack in our DFT code, 10 runs (255 atoms): 102 to 274 s each on 16 vCPUs (AMD EPYC, Intel Xeon)."]}